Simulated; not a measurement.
{"formula": "C10H16Cl3N5Os", "space_group": "C2/c", "property": "electric field gradients and quadrupole couplings", "method": {"name": "r²SCAN+rVV10", "program": "dft", "known_error": "These runs use's own PAW data, which differ from the ground state's."}, "notes": ["The gradients are for atoms at rest. Vzz is the tensor's principal value of largest size. A coupling is the size of eQVzz/h, for the isotope's tabulated quadrupole moment Q (Stone, IAEA, INDC(NDS)-0833, 2021). A site's number counts its element's sites in the structure's order.", "Spin–orbit coupling is left out, which can move the gradients at and beside Os. In our tests it moved some heavy elements' by next to nothing, and Bi's in Bi₂Se₃ by over half.", "We haven't compared a gradient at Os with measurement, so the known error doesn't cover it.", "Our tests had no ²H, and no ¹⁴N in a molecule. Where water or a CH₃, NH₃ or NH₄ group turns, a measured coupling is an average, and can be far smaller.", "The remaining notes are on the crystal's structure and ground state.", "In a crystal of molecules, the gap in r²SCAN+rVV10 was typically 35 to 45% narrower than by G₀W₀ in our tests."], "caution": "Some of these results are doubtful; see the notes after them.", "structure": {"cell": {"a": 10.058, "b": 14.568, "c": 10.033, "beta": 91.77}, "sites": [["Os", "4e", 0, 0.158, 0.25], ["C", "8f", 0.118, 0.3447, 0.5489], ["C", "8f", 0.1372, 0.4798, 0.3799], ["C", "8f", 0.1848, 0.2322, 0.7382], ["C", "8f", 0.1827, 0.4165, 0.4874], ["C", "8f", 0.2066, 0.3096, 0.6461], ["N", "4e", 0, 0.2704, 0.25], ["N", "8f", 0.1792, 0.1423, 0.3569], ["N", "8f", 0.1953, 0.0789, 0.4549], ["H", "8f", 0.0194, 0.3192, 0.5251], ["H", "8f", 0.0339, 0.4648, 0.353], ["H", "8f", 0.1048, 0.1887, 0.699], ["H", "8f", 0.1228, 0.0319, 0.4702], ["H", "8f", 0.1454, 0.4487, 0.9114], ["H", "8f", 0.1585, 0.2567, 0.8368], ["H", "8f", 0.1979, 0.4726, 0.2918], ["H", "8f", 0.2259, 0.3096, 0.2476], ["Cl", "4e", 0, 0.9841, 0.25], ["Cl", "8f", 0.1089, 0.1407, 0.0458]], "relaxed_in": "r²SCAN+rVV10", "starting_structure": "a measured one from the Crystallography Open Database"}, "values": {"sites": {"Os": {"Vzz_1e21_V_per_m2": 29.1, "asymmetry": 0.93, "Vzz_axis": "along b (towards a neighbouring N)", "isotope": "189Os", "quadrupole_coupling_size_MHz": 605, "highest_NQR_line_MHz": 343}, "C1": {"Vzz_1e21_V_per_m2": 1.23, "asymmetry": 0.33}, "C2": {"Vzz_1e21_V_per_m2": 1.22, "asymmetry": 0.19}, "C3": {"Vzz_1e21_V_per_m2": 1.18, "asymmetry": 0.4}, "C4": {"Vzz_1e21_V_per_m2": -2.83, "asymmetry": 0.48}, "C5": {"Vzz_1e21_V_per_m2": -2.74, "asymmetry": 0.63}, "N1": {"Vzz_1e21_V_per_m2": -10.8, "asymmetry": 0.11, "isotope": "14N", "quadrupole_coupling_size_MHz": 5.31, "highest_NQR_line_MHz": 4.13}, "N2": {"Vzz_1e21_V_per_m2": 7.33, "asymmetry": 0.4, "isotope": "14N", "quadrupole_coupling_size_MHz": 3.62, "highest_NQR_line_MHz": 3.08}, "N3": {"Vzz_1e21_V_per_m2": -7.18, "asymmetry": 0.93, "isotope": "14N", "quadrupole_coupling_size_MHz": 3.55, "highest_NQR_line_MHz": 3.49}, "H1": {"Vzz_1e21_V_per_m2": 2.87, "asymmetry": 0.08, "isotope": "2H", "quadrupole_coupling_size_MHz": 0.198, "highest_NQR_line_MHz": 0.153}, "H2": {"Vzz_1e21_V_per_m2": 2.74, "asymmetry": 0.05, "isotope": "2H", "quadrupole_coupling_size_MHz": 0.189, "highest_NQR_line_MHz": 0.144}, "H3": {"Vzz_1e21_V_per_m2": 2.65, "asymmetry": 0.03, "isotope": "2H", "quadrupole_coupling_size_MHz": 0.183, "highest_NQR_line_MHz": 0.139}, "H4": {"Vzz_1e21_V_per_m2": 3.23, "asymmetry": 0.19, "isotope": "2H", "quadrupole_coupling_size_MHz": 0.223, "highest_NQR_line_MHz": 0.178}, "H5": {"Vzz_1e21_V_per_m2": 2.68, "asymmetry": 0.04, "isotope": "2H", "quadrupole_coupling_size_MHz": 0.185, "highest_NQR_line_MHz": 0.141}, "H6": {"Vzz_1e21_V_per_m2": 2.69, "asymmetry": 0.03, "isotope": "2H", "quadrupole_coupling_size_MHz": 0.186, "highest_NQR_line_MHz": 0.141}, "H7": {"Vzz_1e21_V_per_m2": 2.63, "asymmetry": 0.04, "isotope": "2H", "quadrupole_coupling_size_MHz": 0.182, "highest_NQR_line_MHz": 0.138}, "H8": {"Vzz_1e21_V_per_m2": 2.7, "asymmetry": 0.04, "isotope": "2H", "quadrupole_coupling_size_MHz": 0.186, "highest_NQR_line_MHz": 0.142}, "Cl1": {"Vzz_1e21_V_per_m2": 7.74, "asymmetry": 0.24, "isotope": "35Cl", "quadrupole_coupling_size_MHz": 15.3, "highest_NQR_line_MHz": 7.72}, "Cl2": {"Vzz_1e21_V_per_m2": 22.9, "asymmetry": 0.15, "isotope": "35Cl", "quadrupole_coupling_size_MHz": 45.2, "highest_NQR_line_MHz": 22.7}}}, "ground_state": {"method": "r²SCAN+rVV10", "program": "dft", "energy_above_hull_meV_per_atom": 255, "magnetic_order": "none"}, "notes_on_the_results": {"notes": ["By Löwdin's projections in the DFT code, Os's d orbitals hold 6.15 electrons, and dxy + dx²−y² − (dxz + dyz)/2 − dz² is +0.66, with z along the axis of Vzz. These counts move charge from anions to cations, so they compare only between sites with like neighbours, and to about 0.03 electron. A positive imbalance makes Vzz more positive, but uneven p orbitals, which aren't counted, often outweigh it.", "Where the asymmetry is near 1, Vzz's sign and axis say little."]}, "run_times": {"this_property": ["r²SCAN+rVV10 single point with electric field gradients (70 atoms, 63 k-points): 97 s on 4 vCPUs (Intel Xeon).", "r²SCAN+rVV10 single point (70 atoms, 63 k-points): 25 s on 16 vCPUs (AMD EPYC).", "Together these used 13 vCPU-minutes."]}}